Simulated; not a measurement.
{"step": "BH2F* → BH2* + F*", "face": "W(110)", "about": "Part of a network of reactions for the thermal atomic layer deposition of W on itself. The slab was cut from the crystal at rev-vdW-DF2's lattice (a = 3.172 Å), and is 6.7 Å thick, with its lowest 50% of atoms held. In rev-vdW-DF2's tests of this slab with Cl, CO and an adatom, a finer k-mesh than the energies' moved an energy of adsorption by up to 0.04 eV (2.1%), a wider cell (where the site was the same) by 0.010 eV (0.5%), and more held layers by 0.02 eV (0.8%), where the percentages are of those energies' mean size.", "method": "Plane-wave PAW DFT in our DFT code. rev-vdW-DF2 made the structures and vibrations, from starts that learned potentials proposed, and r²SCAN+rVV10, optB88-vdW and RPBE are single points on those structures. optB88-vdW is close kin to rev-vdW-DF2, so their agreement shows little, and RPBE has no dispersion, so it binds large fragments too weakly. A star marks what is adsorbed. Each fragment is alone in its cell on a clean face, where a film that grows is crowded and rough. Energies are electronic, with no zero-point energy unless they say so. The slab is W64, with its lowest 32 atoms held, in a cell of 1.14 nm² by 22.5 Å, with a dipole correction. Its k-mesh is 3×3 for structures and 3×3 for energies, which are extrapolated from a Gaussian smearing of 0.2 eV. Each energy had a search for lower electronic states. rev-vdW-DF2's also tested for a magnet, and the other methods have spin only where it found one. Wavenumbers are with the slab held still, so by the reduced mass the stretch of a bond to one of its atoms is too low, by up to about half where that atom is much the lighter. Reactants and products are each at their lowest found, and apart, from runs that aren't among those timed here. Free molecules and solids were relaxed in rev-vdW-DF2 too, in cells and meshes of their own, and each method has one cutoff for them and the slab. Atoms count as bonded within 1.22 times the sum of their covalent radii plus 0.1 Å, and hollows of different stacking aren't told apart.", "search": "The learned potential PET-MAD began 18 scans and 40 guesses with the bonds half made, and refined the lowest, which it also tried at 24 other places. Another learned potential climbed from 32 copies of the lowest tops. DFT tried 2 of the lowest paths, and a lower one may exist. Moves between sites and conformers are taken to be faster than the step. One calculator jumped between all these structures, which is the likely cause of any warning on its trajectory's energy.", "known_errors": ["Against 15 barriers of small molecules on Ru, Rh, Ir and NiAl, derived from measurements (three are those of functionals that match molecular beams, one of them RPBE), the mean absolute error was 0.41 eV (46% of the mean size) in rev-vdW-DF2, 0.50 (55%) in r²SCAN+rVV10, 0.35 (39%) in optB88-vdW and 0.16 (18%) in RPBE. On average rev-vdW-DF2 put the 7 from the gas 0.56 eV (77%) too low, the 5 splittings on the surface 0.29 eV (31%) too low and the 3 recombinations 0.28 eV (22%) too high. In rev-vdW-DF2, 29 differences between them of over 0.2 eV (0.87 on average) were 58% off, and 86% had the right sign. So rev-vdW-DF2 missed our pass mark (0.2 eV and 25%, with differences under 50% off and 85% right in sign). RPBE met it. Trends between faces are barely tested. No measured case had a halogen, a precursor or a large ligand, or was on Mo or a silicide.", "A random 162 steps were searched again on PET-MAD alone, about three times as hard and from another seed. In rev-vdW-DF2 its top was over 0.1 eV lower (about 14% of a typical barrier) in 24, and that much higher in 11. Only 10 of the lower ones were converged saddles that lead to the products, and those were at most 0.5 eV lower.", "As a test of the program alone, VASP made r²SCAN+rVV10 single points on the same structures for 1099 steps of smaller fragments without spin. Its barriers differed from our DFT code's by a mean 0.004 eV (0.6% of their mean size), and by at most 0.03."], "outcome": "The top is a saddle that was converged on DFT's forces, with a negative curvature along its mode. DFT relaxations from its two sides gave the structures before and after it. Those could stop at 0.05 eV/Å, so either may be a shelf and no true minimum.", "top_above_the_reactants_eV": {"rev-vdW-DF2": 0.5, "r²SCAN+rVV10": 0.5, "optB88-vdW": 0.5, "RPBE": 0.58, "range": "0.08 eV, 15% of their mean size (0.00 eV without RPBE)"}, "top_above_the_free_molecule_eV": {"rev-vdW-DF2": -1.7, "r²SCAN+rVV10": -2.03, "optB88-vdW": -1.56, "RPBE": -1.12, "range": "0.91 eV, 57% of their mean size (0.47 eV without RPBE)", "signs": "agree"}, "reaction_energy_eV": {"rev-vdW-DF2": -0.21, "r²SCAN+rVV10": -0.34, "optB88-vdW": -0.22, "RPBE": -0.1, "range": "0.24 eV, 110% of their mean size (0.13 eV without RPBE)", "signs": "agree"}, "rates": {"about": "By transition-state theory, at kT/h over the highest in free energy of the top and the two sides, with no tunnelling, diffusion or count of equivalent paths. Where two fragments meet, a constant is per site, and is to be multiplied by both coverages. The adsorbate's atoms vibrate harmonically on a rigid slab, with imaginary modes and those under 50 cm⁻¹ raised to that, which understates the entropy of what is loosely bound.", "°C": [200, 300, 400], "forward": {"rev-vdW-DF2_zero_point_change_to_the_top_eV": -0.04, "rev-vdW-DF2_prefactor_over_the_top_at_300_°C_per_s": "2.9e+12", "log10_rate_constant_per_s": {"rev-vdW-DF2": [7.5, 8.4, 9.1], "r²SCAN+rVV10": [7.5, 8.4, 9.0], "optB88-vdW": [7.6, 8.5, 9.1], "RPBE": [6.6, 7.7, 8.4], "range": [1.0, 0.8, 0.7], "range_without_RPBE": [0.1, 0.1, 0.1]}}, "backward": {"rev-vdW-DF2_zero_point_change_to_the_top_eV": 0.02, "rev-vdW-DF2_prefactor_over_the_top_at_300_°C_per_s": "1.9e+12", "log10_rate_constant_per_s": {"rev-vdW-DF2": [4.4, 5.8, 6.7], "r²SCAN+rVV10": [3.1, 4.7, 5.8], "optB88-vdW": [4.4, 5.8, 6.7], "RPBE": [4.7, 6.0, 6.9], "range": [1.6, 1.3, 1.1], "range_without_RPBE": [1.3, 1.1, 0.9]}}, "from_the_gas": {"about": "Of an ideal gas that is trapped at every collision, and then either leaves or takes this step, on 15 sites a nm².", "collisions_per_site_and_s_at_10_Pa": [14000.0, 13000.0, 12000.0], "log10_chance_per_collision": {"rev-vdW-DF2": [0.0, 0.0, 0.0], "r²SCAN+rVV10": [0.0, 0.0, 0.0], "optB88-vdW": [0.0, 0.0, 0.0], "RPBE": [0.0, 0.0, 0.0], "range": [0.0, 0.0, 0.0], "range_without_RPBE": [0.0, 0.0, 0.0]}}}, "in_rev-vdW-DF2": {"apart": {"BH2F*": "B to 3 W; H to 1 W (×2)", "BH2*": "B to 4 W; H to 1 W (×2)", "F*": "F to 2 W"}, "along_the_path": {"before": {"eV_against_the_top_on_the_structures_mesh": -0.5, "parting_B1–F4_Å": 1.37, "bonded": "B to 3 W; H to 1 W (×2)"}, "top": {"eV_against_the_top_on_the_structures_mesh": 0.0, "parting_B1–F4_Å": 1.92, "bonded": "B to 3 W; H to 1 W (×2); F to 1 W"}, "after": {"eV_against_the_top_on_the_structures_mesh": -0.49, "parting_B1–F4_Å": 2.97, "bonded": "B to 3 W; H to 1 W (×2); F to 1 W"}}, "at_the_top": {"bonds_to_the_slab_Å": {"B1–W(s)": [2.22, 2.22, 2.43], "H2–W(s)": [2.08], "H3–W(s)": [2.08], "F4–W(s)": [2.04]}, "own_bonds_Å": {"B1–H2": 1.25, "B1–H3": 1.25}, "bader_charge_e": -1.05, "bader_charges_e": {"B1": 0.67, "H2": -0.52, "H3": -0.52, "F4": -0.68}, "work_function_eV": {"clean": 5.02, "with_it": 5.06}, "d_band_centre_of_the_bonded_atoms_when_clean_eV": 0.0, "largest_move_of_a_slab_atom_Å": 0.13, "wavenumbers_cm-1": "353i 158 212 414 435 466 605 699 782 1067 2110 2207", "structure_Å": "B1 0.00 0.00 1.54; H2 -0.39 -1.08 2.05; H3 0.89 0.73 2.05; F4 -1.49 1.05 2.15; W(s) -0.64 -1.51 0.04; W(s) -1.61 1.14 0.12; W(s) 1.21 1.11 0.04"}}, "notes": ["No barrier was sought between the gas and its adsorbed state."], "run_times": ["a search for a fragment's poses with the learned potential PET-MAD (68 atoms): 91 s on 16 vCPUs (AMD EPYC).", "a search for a step's saddles with the learned potential PET-MAD (68 atoms): 333 s on 16 vCPUs (AMD EPYC).", "rev-vdW-DF2 search for a saddle and its ends in our DFT code, with the learned potential PET-MAD choosing the steps (68 atoms): 1,562 s on 16 vCPUs (Intel Xeon).", "rev-vdW-DF2 relaxation of a slab in our DFT code (64 atoms): 78 s on 16 vCPUs (Intel Xeon).", "rev-vdW-DF2 single point on a slab in our DFT code, with a search for lower electronic states, 3 runs (64 to 68 atoms): 35 to 337 s each on 16 vCPUs (AMD EPYC).", "r²SCAN+rVV10 single point on a slab in our DFT code, with a search for lower electronic states, 2 runs (64 to 68 atoms): 196 to 399 s each on 16 vCPUs (Intel Xeon).", "optB88-vdW single point on a slab in our DFT code, with a search for lower electronic states, 2 runs (64 to 68 atoms): 75 to 111 s each on 16 vCPUs (AMD EPYC, Intel Xeon).", "RPBE single point on a slab in our DFT code, with a search for lower electronic states, 2 runs (64 to 68 atoms): 34 to 36 s each on 16 vCPUs (AMD EPYC).", "searches for saddles and their ends with a learned potential, and not DFT (68 atoms): 12 s on one shared H100.", "rev-vdW-DF2 force constants of an adsorbate by finite differences in our DFT code (68 atoms): 529 s on 16 vCPUs (AMD EPYC)."]}